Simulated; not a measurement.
{"formula": "AgSbTe2", "space_group": "R-3m", "property": "Seebeck coefficient against doping and temperature", "of": {"carriers": "holes"}, "method": {"name": "Boltzmann equation at a constant relaxation time, on HSE06's bands with spin–orbit coupling, as our own script fitted them to its levels and r²SCAN's", "program": "The DFT code and BoltzTraP2 26.3.1", "known_error": "In our tests on five undoped semimetals at 300 K, it had the wrong sign in two, and missed the measured coefficients by 8 to 79 μV/K, while it gave another, Fe₂VAl, a false gap of about 1 eV. In later tests with the DFT code on ScAs and WSi₂, whose bands overlap by over 1 eV, it had the right signs, and missed their small coefficients by up to 7 μV/K. Our only test on a doped crystal whose bands overlap by over 0.1 eV in r²SCAN was Cu₃SbSe₄, which is really a semiconductor, and there it missed measured coefficients by up to 370 μV/K."}, "notes": ["BoltzTraP2 interpolated the bands from 774 k-points that symmetry leaves distinct, and misses further points near the edges by about 2 meV.", "Each mass is that of one parabolic band with as many holes and the same conductivity or Seebeck coefficient. Those are of the holes alone, and count the undoped crystal's own among them.", "The values without an axis are for grains of all orientations side by side.", "While one sign of carrier conducts, the coefficient depends on how the relaxation time changes with energy, and not on its length. The second set of values has scattering in proportion to the density of states, which in doped crystals missed measurements by more, nearly always falling short, and sometimes had the wrong sign. Among undoped semimetals it had the measured sign in CoSi, NbP, NbAs, TaAs and ScAs, but on r²SCAN's bands not in Fe₂VAl.", "Doping only moves the Fermi level in the static crystal's bands, which is crude at 10²¹ per cm³. Phonon drag and polarons are left out, and whether the crystal can be so doped or so heated isn't calculated.", "The remaining notes are on the crystal's structure and ground state.", "r²SCAN+rVV10 puts Cu's and Ag's filled d levels too high, so such a compound's gap is typically 0.6 to 1.1 eV too narrow, and can close."], "caution": "Some of these results are doubtful; see the notes after them.", "values": {"net_doping_per_cm3": [1e+18, 1e+19, 1e+20, 1e+21], "seebeck_coefficient_microvolt_per_K": {"300 K": [25, 27, 39, 45], "600 K": [27, 29, 43, 71], "900 K": [19, 20, 34, 80]}, "seebeck_coefficient_with_scattering_by_density_of_states_microvolt_per_K": {"300 K": [-34, -33, -23, 39], "600 K": [-45, -44, -35, 45], "900 K": [-44, -43, -37, 35]}, "seebeck_coefficient_by_axis_microvolt_per_K": {"a": {"300 K": [31, 32, 44, 46], "600 K": [37, 38, 52, 73], "900 K": [29, 31, 44, 84]}, "c": {"300 K": [13, 15, 28, 42], "600 K": [9, 10, 25, 66], "900 K": [-2, 0, 13, 72]}}, "conductivity_over_relaxation_time_1e18_per_ohm_m_s": {"300 K": [55, 56, 60, 140], "600 K": [70, 70, 73, 140], "900 K": [89, 89, 91, 140]}, "conductivity_over_relaxation_time_by_axis_1e18_per_ohm_m_s": {"a": {"300 K": [55, 56, 61, 140], "600 K": [70, 70, 74, 150], "900 K": [88, 89, 91, 150]}, "c": {"300 K": [55, 55, 58, 120], "600 K": [70, 70, 72, 120], "900 K": [89, 89, 90, 130]}}, "undoped_seebeck_coefficient_microvolt_per_K": {"300 K": 25, "600 K": 27, "900 K": 19}, "undoped_seebeck_coefficient_with_scattering_by_density_of_states_microvolt_per_K": {"300 K": -34, "600 K": -45, "900 K": -44}, "undoped_seebeck_coefficient_by_axis_microvolt_per_K": {"a": {"300 K": 31, "600 K": 37, "900 K": 29}, "c": {"300 K": 13, "600 K": 9, "900 K": -2}}, "undoped_conductivity_over_relaxation_time_1e18_per_ohm_m_s": {"300 K": 55, "600 K": 70, "900 K": 89}, "undoped_conductivity_over_relaxation_time_by_axis_1e18_per_ohm_m_s": {"a": {"300 K": 55, "600 K": 70, "900 K": 88}, "c": {"300 K": 55, "600 K": 70, "900 K": 89}}, "undoped_carriers_of_each_sign_per_cm3": {"300 K": 1.7e+20, "600 K": 2.3e+20, "900 K": 3.1e+20}, "fermi_level_below_the_valence_band_top_eV": {"300 K": [0.1, 0.11, 0.12, 0.24], "600 K": [0.09, 0.09, 0.11, 0.23], "900 K": [0.07, 0.07, 0.09, 0.23]}, "conductivity_mass_in_electron_masses": {"300 K": [0.18, 0.18, 0.18, 0.21], "600 K": [0.2, 0.2, 0.2, 0.22], "900 K": [0.21, 0.21, 0.22, 0.24]}, "seebeck_mass_in_electron_masses": {"300 K": [1.5, 1.5, 1.6, 1.7], "600 K": [1.6, 1.6, 1.6, 1.6], "900 K": [1.6, 1.6, 1.6, 1.5]}, "highest_power_factor_over_relaxation_time_1e10_W_per_m_K2_s": {"300 K": 29, "600 K": 70, "900 K": 92}, "doping_at_that_power_factor_per_cm3": {"300 K": 8e+20, "600 K": 1e+21, "900 K": 1e+21}, "seebeck_coefficient_at_that_power_factor_microvolt_per_K": {"300 K": 50, "600 K": 71, "900 K": 80}, "overlap_of_these_bands_eV": 0.25}, "structure": {"cell": {"a": 4.314, "c": 20.698}, "sites": [["Ag", "3a", 0, 0, 0], ["Sb", "3b", 0, 0, 0.5], ["Te", "6c", 0, 0, 0.2541]], "relaxed_in": "r²SCAN+rVV10", "starting_structure": "a calculated one from the Materials Project"}, "ground_state": {"method": "r²SCAN+rVV10", "program": "dft", "energy_above_hull_meV_per_atom": 11, "magnetic_order": "none"}, "notes_on_the_results": {"notes": ["The bands are r²SCAN's, corrected by a fit to HSE06's own levels at 55 k-points. Near the edges the fit misses a point that is left out of it by about 5 meV, on average.", "The bands have an overlap of 0.25 eV, against an overlap of 0.45 eV in r²SCAN with spin–orbit coupling. A narrow gap or an overlap can change much with the method, and these results with it.", "Within 0.3 eV of their top, the valence bands have maxima at a point near k = (0.2, 0.2, 0) (6 valleys) and at a point near k = (0.11, 0, 1.18) (6 valleys, 0.11 eV lower). Here k is in the reciprocal axes of the conventional cell. Valleys with a barrier of under 15 meV between them count as one.", "If the real crystal has a gap, even HSE06 may leave it too narrow or closed, since the structure was relaxed without one, which can move the bonds that set it.", "The undoped crystal's own electrons and holes change the coefficient by 10 μV/K or more up to 10²⁰ per cm³ at 300 K, up to 10²¹ at 600 K and up to 10²¹ at 900 K, and the second set's often at heavier doping and lower temperature too. Those values hang on the overlap, and on giving electrons and holes the same relaxation time.", "The undoped values hang on the overlap, and the coefficient above all on the assumption that electrons and holes have the same relaxation time. At 300, 600 and 900 K the two sets disagree even in its sign, so the bands alone don't settle it.", "The highest power factor is sought among the dopings of 10¹⁷ to 10²¹ per cm³ that give the coefficient the carriers' own sign, and leave the Fermi level within 0.5 eV of the overlap. At 600 and 900 K it is still rising at one of those limits. At 300, 600 and 900 K its coefficient is under 100 μV/K in size, so the carriers' own conduction of heat would leave a poor thermoelectric."]}, "run_times": {"this_property": ["r²SCAN single point, 2 runs (4 atoms): 5 s (108 k-points) and 16 s (2,048 k-points) on 4 vCPUs (AMD EPYC).", "r²SCAN single point with band energies, 3 runs (4 atoms, 500 k-points): from 8 s (bands at 37 k-points) to 13 s (bands at 213 k-points) on 4 vCPUs (AMD EPYC), summing to 29 s.", "r²SCAN single point with band energies (4 atoms, 500 k-points, bands at 664 k-points): 10 s on 16 vCPUs (AMD EPYC).", "r²SCAN+SOC single point with band energies, 11 runs (4 atoms, 500 k-points): from 7 s (bands at 8 k-points) to 21 s (bands at 141 k-points) on 16 vCPUs (AMD EPYC), summing to 2.5 min.", "Gaussian-process model of a hybrid's correction to the bands, 3 runs: 1 to 2 s each on 4 vCPUs (AMD EPYC), summing to 4 s.", "HSE06+SOC single point with band energies, 2 runs (4 atoms, 49 k-points, light settings): 45 s (bands at 20 k-points) and 61 s (bands at 27 k-points) on 16 vCPUs (AMD EPYC).", "BoltzTraP2, band interpolation and Boltzmann transport (4 atoms, 5 bands, 774 irreducible k-points): 30 s on 4 vCPUs (Intel Xeon).", "BoltzTraP2, band interpolation and search for valleys (4 atoms, 5 bands, 774 irreducible k-points): 27 s on 4 vCPUs (Intel Xeon).", "Together these used 78 vCPU-minutes."]}}